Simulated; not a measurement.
{"formula": "NiSbTe", "space_group": "Pmn2_1", "property": "optical response and colour of a metal", "method": {"name": "r²SCAN", "program": "dft", "known_error": "In our tests on 21 metals, its reflectance near 633 nm missed the measured one by 4 percentage points in the median, but by 19 to 28 in copper, TiN and AuAl₂, and in an earlier test by 38 in VN."}, "notes": ["The spectrum is that of independent particles, without local fields or spin–orbit coupling. The free electrons' damping isn't calculated, but taken as 0.1 eV. The transitions between bands are smeared by 0.1 eV, and their lifetimes, which would smooth peaks and dips, are left out.", "A reflectance is a flat surface's at normal incidence, and the colour is that of its mirror reflection in daylight. They and ε are means over polarisations. The film is free-standing and has that mean ε, and the sunlight is AM1.5G. The sphere is far smaller than the wavelength, and a value for a range is a mean over photon energy.", "The lowest plasmon is taken as the first energy at which ε₁ rises through zero with an ε₂ under 2, or under 5 if that zero is sharp. The strongest peak of energy loss can lie far higher. Over 8 eV ε₁ often grazes zero, so the plasmon can be many eV wide, and another zero could have counted. Its energy hasn't been tested against measurement."], "values": {"unscreened_plasma_energy_of_free_electrons_eV": 4.4, "least_unscreened_plasma_energy_over_polarisations_eV": 4.19, "polarisation_of_plasmon_and_onset": "along c", "lowest_plasmon_eV": 17.5, "interband_onset_eV": null, "reflectance_percent": {"450 nm": 56, "550 nm": 57, "633 nm": 54, "650 nm": 54}, "permittivity_at_633_nm": {"ε1": 5.5, "ε2": 24}, "interband_ε2": {"0.5 eV": 58, "0.75 eV": 24, "1 eV": 21, "1.25 eV": 22, "1.5 eV": 26, "2 eV": 25, "3 eV": 18, "5 eV": 6.8}, "colour_CIELAB": {"L*": 80, "a*": -2, "b*": 1, "C*": 2}, "sunlight_absorbed_by_an_opaque_piece_percent": 42, "daylight_through_a_10_nm_film_percent": 17, "width_of_hyperbolic_range_eV": 0.0, "absorption_of_a_small_sphere_in_water_um2_per_um3": {"400 to 700 nm": 12, "700 to 1350 nm": 5.3}, "mean_interband_ε2_from_800_to_2500_nm": 27}, "structure": {"cell": {"a": 3.943, "b": 5.297, "c": 6.327}, "sites": [["Ni", "2a", 0, 0.2482, 0], ["Sb", "2a", 0, 0.0239, 0.3614], ["Te", "2a", 0, 0.4684, 0.6355]], "relaxed_in": "r²SCAN", "starting_structure": "a calculated one from the Alexandria database"}, "ground_state": {"method": "r²SCAN", "program": "dft", "energy_above_hull_meV_per_atom": 23, "magnetic_order": "none"}, "notes_on_the_results": {"notes": ["The free electrons' plasma energy is 4.40 eV (4.2 along a, 4.3 along b and 4.7 along c). The plasmon is given for light polarised along c, where the crystal conducts best. That polarisation's ε₁ first rises through zero at 1.16 eV, but with an ε₂ of 19 that is too damped to count as a plasmon. The lowest zero that is sharp, or has little loss, is the plasmon at 17.50 eV.", "Up to 8 eV, the mean ε₂ of the transitions between bands has a local peak of 27 at 1.6 eV. For light polarised along c, the ε₂ of the transitions between bands is already over 1 at 0.3 eV, the lowest energy that is looked at, so no onset is given. A clear window, in which it stays under 1 just above the plasmon, is looked for only where the plasmon lies under 5 eV.", "At 633 nm, depending on the polarisation, it reflects 57% along a, 55% along b and 51% along c, a contrast of 6 points.", "The absorption of a small sphere of it in water has no strong, clear peak between 0.5 and 5 eV, but rises to 70 μm² per μm³ by 5 eV. The sphere's plasmon needs ε₁ near −3.5 and a small ε₂.", "From 5.44 eV to 6.01 eV, ε₁ is negative for one polarisation and positive for another, and that is the widest of several such stretches. But to count as hyperbolic it has to be larger in size than ε₂ in both, and no such range is 0.05 eV wide. Within that stretch it comes nearest at 5.76 eV, where ε is 0.91 + 6.1i along a, −5.0 + 5.1i along b and −0.67 + 4.8i along c."]}, "run_times": {"this_property": ["r²SCAN single point with independent-particle optics (6 atoms, 480 k-points, 240-point k-mesh for the optics, 98 bands, k·p interpolation between the k-points): 95 s on 4 vCPUs (AMD EPYC)."]}}